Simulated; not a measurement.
{"formula": "NaGa2PaCl8", "space_group": "P2/m", "property": "relaxed structure and formation energy", "method": {"name": "r²SCAN+rVV10", "program": "dft", "known_error": "On compounds of Pa to Cm in our tests, with or without rVV10, it missed over 50 measured formation enthalpies by 0.07 to 0.08 eV per atom and 147 volumes by 2.2% on average. Its competing phases and elements may have used any of our builds. Put on one zero, their energies agreed within 0.13 meV per atom in nine of ten, but about one magnetic run in fifty ended in another state."}, "notes": ["The values with spin–orbit coupling rest on a further run, with no atom moved. All the others leave it out. With Pa to Cm we haven't tested the coupling's effect on the formation energy against measurement, and it can differ much between functionals and between programs.", "The hull is built from a list of measured and predicted phases of these elements, in the same method. Most of those were relaxed by a learned potential and then loosely by DFT, which in a few left the potential's cell as it was.", "In our tests the cohesive energies of Th to Cm missed by up to 1 eV per atom.", "A label such as Cl1 counts that element's sites, in the structure's order.", "Our list of phases has no other structure of this formula, so none was compared.", "Few compounds of Pa have been made, so a missing competing phase is likelier than usual.", "Protactinium has no stable isotope, so this crystal is radioactive.", "Where empty 5f levels set the gap, that in r²SCAN+rVV10 can be far narrower than a hybrid functional's, and we haven't tested it against measurement.", "With spin–orbit coupling a gap in r²SCAN+rVV10 is usually too narrow, so it needn't be nearer the real one than the gap without."], "values": {"formation_energy_eV_per_atom": -1.666, "energy_above_hull_meV_per_atom": 137, "cohesive_energy_eV_per_atom": 3.71, "band_gap_eV": 0.88, "gap_is_direct": true, "least_direct_gap_eV": 0.88, "density_g_per_cm3": 3.11, "volume_Å3_per_atom": 30.1, "magnetic_order": "none", "formation_energy_with_spin_orbit_eV_per_atom": -1.672, "band_gap_with_spin_orbit_eV": 0.74, "least_direct_gap_with_spin_orbit_eV": 0.74, "dimensions_of_bonding": 2, "is_polar": false, "nearest_neighbours_Å": {"Pa–Cl": 2.51, "Ga–Cl": 2.6, "Na–Cl": 2.78}, "neighbours": {"Na": "6 Cl (2 at 2.78 and 4 at 2.90 Å) [NaCl₆ octahedron, angles 76 to 104°]", "Ga": "2 Cl at 2.60 Å (89° apart) [4 more Cl at 3.19 to 3.21 Å]", "Pa": "6 Cl (2 at 2.51 and 4 at 2.58 Å) [PaCl₆ octahedron]", "Cl1": "2 Ga at 2.60 Å and 1 Na at 2.78 Å", "Cl2": "1 Pa at 2.51 Å", "Cl3": "1 Pa at 2.58 Å and 1 Na at 2.90 Å"}, "shortest_distances_of_other_pairs_Å": {"Ga–Ga": 3.71}, "lowest_mixture_of_other_formulas": [{"formula": "PaCl4", "space_group": "I4_1/amd", "share_of_atoms": 0.417, "formation_energy_eV_per_atom": -2.295, "structure_is_from": "the Materials Project"}, {"formula": "NaGaCl3", "space_group": "P2_1/m", "share_of_atoms": 0.417, "formation_energy_eV_per_atom": -1.655, "structure_is_by_analogy": true}, {"formula": "GaCl2", "space_group": "C2/m", "share_of_atoms": 0.125, "formation_energy_eV_per_atom": -1.258, "structure_is_by_analogy": true}, {"formula": "Ga", "share_of_atoms": 0.042}], "energy_above_that_mixture_meV_per_atom": 137}, "structure": {"cell": {"a": 6.458, "b": 8.284, "c": 6.773, "beta": 94.67}, "sites": [["Na", "1a", 0, 0, 0], ["Ga", "2l", 0.5, 0.2242, 0.5], ["Pa", "1b", 0, 0.5, 0], ["Cl", "2m", 0.358, 0, 0.2576], ["Cl", "2n", 0.3492, 0.5, 0.1936], ["Cl", "4o", 0.1207, 0.2751, 0.7719]], "relaxed_in": "r²SCAN+rVV10", "before_relaxation": {"source": "a calculated one from the Alexandria database", "space_group": "P2/m", "cell": {"a": 6.882, "b": 8.662, "c": 6.909, "beta": 95.2}, "sites": [["Na", "1a", 0, 0, 0], ["Ga", "2l", 0.5, 0.2187, 0.5], ["Pa", "1b", 0, 0.5, 0], ["Cl", "2m", 0.3282, 0, 0.2781], ["Cl", "2n", 0.3245, 0.5, 0.2054], ["Cl", "4o", 0.1267, 0.2844, 0.786]]}}, "notes_on_the_results": {"notes": ["DFT reaches this structure both by itself and after a learned potential has taken the relaxation's first steps. No distortion of lower symmetry was looked for, except any that an order of spins or orbitals brings, so the crystal may be unstable against one.", "Through its 6 Cl, Na shares edges with 2 Pa. Through its 6 Cl, Pa shares edges with 2 Na. That count leaves out Ga.", "The strongest bonds, judged by their lengths, form layers, and the shortest contact between those is Ga–Cl at 3.21 Å.", "The formation energy is relative to bcc Na, α-Ga, tetragonal Pa and Cl₂ molecules.", "The GaCl₂ in the mixture lies 30 meV per atom below a measured form, which is in space group Pnna (COD 2107309).", "No moments survive from a start with parallel spins.", "The band gap is direct, at the zone-boundary point k = (0, 0, 0.5). The conduction bands are as low at the zone-boundary point k = (0.5, 0, −0.5), to within 0.01 eV. Here k is in the reciprocal axes of the conventional cell."]}, "run_times": {"relaxation_and_ground_state": ["The learned potential PET-MAD, first guess at the structure, which DFT may not use (12 atoms): 16 s on 4 vCPUs (AMD EPYC).", "r²SCAN+rVV10 single point, 3 runs (12 atoms): from 16 s (36 k-points) to 36 s (36 k-points, spin-polarised) on 4 vCPUs (Intel Xeon), summing to 75 s.", "r²SCAN+rVV10 single point, 2 runs (12 atoms, 128 k-points): 9 to 14 s each on 16 vCPUs (Intel Xeon).", "r²SCAN+rVV10 relaxation, 3 runs (12 atoms): from 13 s (36 k-points, 6 steps) to 42 s (60 k-points, 11 steps) on 16 vCPUs (Intel Xeon), summing to 76 s.", "r²SCAN+rVV10 relaxation (12 atoms, 16 k-points, 7 steps): 27 s on 4 vCPUs (Intel Xeon).", "r²SCAN+rVV10 single point with band energies, 2 runs (12 atoms, 72 k-points): 8 s (bands at 128 k-points) and 9 s (bands at 30 k-points) on 16 vCPUs.", "r²SCAN+rVV10+SOC single point with band energies, 2 runs (12 atoms, 36 k-points): 11 s (bands at 14 k-points) and 24 s (with a search for the band edges over many further k-points) on 16 vCPUs (Intel Xeon).", "Together these used 48 vCPU-minutes."]}}